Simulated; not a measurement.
{"formula": "Sc6Fe2Sn", "space_group": "Immm", "property": "electric field gradients and quadrupole couplings", "method": {"name": "r²SCAN", "program": "dft", "known_error": "In our tests on 74 crystals, none a known magnet or with a U, 83 quadrupole couplings lay typically 10% from the measured ones, but small ones can be far off, and in four salts with nearly degenerate d orbitals Fe's Mössbauer splittings were mostly 1.6 to 3 times too large."}, "notes": ["The gradients are for atoms at rest. Vzz is the tensor's principal value of largest size. A coupling is the size of eQVzz/h, for the isotope's tabulated quadrupole moment Q (Stone, IAEA, INDC(NDS)-0833, 2021). A site's number counts its element's sites in the structure's order.", "Spin–orbit coupling is left out, which can move the gradients at and beside Sn. In our tests it moved some heavy elements' by next to nothing, and Bi's in Bi₂Se₃ by over half.", "The gradients are those of the magnetic state, whose order, uneven filling of the orbitals or slight distortion can give a site a gradient or an asymmetry that the structure's symmetry forbids. Where it makes a site's atoms differ, the largest is given. An NQR line leaves out the hyperfine field of that order, which would split it.", "The remaining notes are on the crystal's structure and ground state.", "r²SCAN puts the magnetic metals Cr, Fe and Co too low in energy beside many of their compounds, so one that has been made can seem unstable, most of all where that element is among its competing phases.", "r²SCAN can give a metal moments that are too large, or that the real one lacks, and can choose the wrong order."], "caution": "Some of these results are doubtful; see the notes after them.", "structure": {"cell": {"a": 8.899, "b": 8.982, "c": 9.437}, "sites": [["Sc", "8l", 0, 0.2033, 0.1868], ["Sc", "8m", 0.2839, 0, 0.2384], ["Sc", "8n", 0.3114, 0.2835, 0], ["Fe", "4e", 0.1243, 0, 0], ["Fe", "4i", 0, 0, 0.3854], ["Sn", "2b", 0, 0.5, 0.5], ["Sn", "2d", 0.5, 0, 0.5]], "relaxed_in": "r²SCAN", "starting_structure": "a calculated one from the Alexandria database"}, "values": {"sites": {"Sc1": {"Vzz_1e21_V_per_m2": -0.81, "asymmetry": 0.23, "Vzz_axis": "at 53° to its shortest bond (to Fe)", "isotope": "45Sc", "quadrupole_coupling_size_MHz": 4.33, "highest_NQR_line_MHz": 0.923}, "Sc2": {"Vzz_1e21_V_per_m2": 1.61, "asymmetry": 0.81, "Vzz_axis": "along b", "isotope": "45Sc", "quadrupole_coupling_size_MHz": 8.56, "highest_NQR_line_MHz": 1.71}, "Sc3": {"Vzz_1e21_V_per_m2": -3.96, "asymmetry": 0.57, "Vzz_axis": "towards a neighbouring Fe", "isotope": "45Sc", "quadrupole_coupling_size_MHz": 21.1, "highest_NQR_line_MHz": 4.37}, "Fe1": {"Vzz_1e21_V_per_m2": 3.22, "asymmetry": 0.91}, "Fe2": {"Vzz_1e21_V_per_m2": -3.3, "asymmetry": 0.74}, "Sn1": {"Vzz_1e21_V_per_m2": -2.92, "asymmetry": 0.43}, "Sn2": {"Vzz_1e21_V_per_m2": -4.12, "asymmetry": 0.71}}}, "ground_state": {"method": "r²SCAN", "program": "dft", "energy_above_hull_meV_per_atom": 51, "magnetic_order": "ferromagnetic"}, "notes_on_the_results": {"notes": ["At Fe1, Fe2, Sn1 and Sn2, a coarser mesh of k-points may change the gradient by up to a quarter, or by 0.04 × 10²¹ V/m² where it is small.", "Where the asymmetry is near 1, Vzz's sign and axis say little."]}, "run_times": {"this_property": ["r²SCAN single point with electric field gradients, 2 runs (18 atoms, spin-polarised): 1.7 min (256 k-points) and 2.6 min (500 k-points) on 16 vCPUs (Intel Xeon)."]}}